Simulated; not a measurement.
{"material": "amorphous Ti₈₅Bi₈Si₇ oxide", "family": "optical oxide films and glasses", "design": {"base": "Ti", "second": "Bi", "second_percent": 8, "third": "Si", "third_percent": 7, "fourth": null, "fourth_percent": 0}, "nominal_atomic_percent": {"Bi": 2.7, "O": 66.22, "Si": 2.36, "Ti": 28.72}, "method": "One cell of this glass, which learned potentials quenched from the melt and DFT then relaxed. One cell's values scatter about the glass's. Springs kept the hot anions from pairing. So fast a quench leaves more disorder than a real glass has, and the composition may really crystallise or unmix. VASP then calculated the cells in r²SCAN+rVV10 at one k-point, without spin. A cell counts as relaxed if no force is over 0.15 eV/Å. A learned potential proposes how the ions follow a strain or a field, and directions in which it slides are pinned. That can leave one cell's modulus a fifth too high. The moduli are Voigt's averages, an upper bound. Neighbours are counted within 1.32 times the cation's usual distance to its three nearest anions, and their means are over the cations. The mean bond length averages each kind of bond's median. The formation energy is from the elements' crystals and molecules, whose runs had their own cutoff and k-meshes, with no correction. The electrons' responses are plain r²SCAN's. The spectrum is of independent electrons on a finer mesh, with the empty bands raised by HSE06's shift. Tauc's line is fitted where α is 30,000 to 200,000 per cm, and no gap is given where it ends well below the cells' lowest transitions. The index is at 633 nm, from ε∞ in a finite field, with that spectrum's dispersion.", "check_against_measurements": {"summary": "Against measurements on dense films and bulk glasses of oxides and oxynitrides, this method's mean error, and its root-mean-square error in a change, were: density 1% low and 5% (45 cases); Young's modulus 18% low and 21% (29 cases); index 1% high and 3% (34 cases); dielectric constant κ 3% low and 37% (76 cases); Tauc gap 13% low and 23% (31 cases, and 1 with no value). Over amorphous materials of all sorts, they were 1% high and 2% for 50 bond lengths, and 1% high and 13% for 53 coordination numbers. No formation energy or thermal conductivity was compared.", "properties": {"density": {"bar": "met", "least_change_taken_as_resolved": "12%"}, "Young's modulus": {"bar": "missed, with an error in a change of 21% (23% among films), against a bar of 11% and 64% for predicting no change", "least_change_taken_as_resolved": "26%"}, "refractive index": {"bar": "missed, with an error in a change of 4.1% among films, against a bar of 3.5% and 19% for predicting no change", "least_change_taken_as_resolved": "7%"}, "dielectric constant κ": {"bar": "missed, with an error in a change of 37% (45% among films), against a bar of 15% and 90% for predicting no change", "least_change_taken_as_resolved": "57%"}, "Tauc gap": {"bar": "missed, with an error in a change of 23%, against a bar of 9% and 39% for predicting no change", "least_change_taken_as_resolved": "26%"}, "mean bond length": {"bar": "missed, with an error in a change of 2.7% among films, against a bar of 2% and 22% for predicting no change", "least_change_taken_as_resolved": "4%"}, "mean coordination number": {"bar": "missed, with an error in a change of 13% (15% among films), against a bar of 10% and 69% for predicting no change", "least_change_taken_as_resolved": "17%"}}}, "atoms_in_the_cell": {"Bi": 2, "O": 67, "Si": 3, "Ti": 29}, "density_g_per_cm3": 4.192, "youngs_modulus_gpa": 105.136, "mean_coordination": 5.5, "mean_bond_length_angstrom": 1.958, "formation_energy_ev_per_atom": -3.162, "static_dielectric_constant": 31.209, "refractive_index": 2.382, "tauc_gap_ev": 3.827, "bulk_modulus_gpa": 90.891, "shear_modulus_gpa": 40.214, "electronic_dielectric_constant": 5.328, "hse06_gap_between_levels_at_gamma_ev": 3.875, "failures": [], "structure_from_the_learned_potential": {"cubic_cell_side_angstrom": 10.544, "positions_angstrom": {"Bi": [[8.506, 1.508, 3.165], [4.092, 9.457, 1.054]], "O": [[0.851, 0.893, 10.135], [0.966, 1.899, 3.615], [4.1, 3.744, 9.667], [10.327, 10.075, 2.189], [5.794, 8.44, 2.264], [7.883, 0.428, 6.139], [8.238, 5.299, 5.368], [8.625, 6.982, 8.819], [7.232, 6.047, 2.534], [5.75, 4.393, 4.167], [1.542, 3.632, 8.564], [0.066, 6.136, 6.026], [9.786, 2.898, 9.727], [9.184, 7.435, 3.978], [2.231, 8.101, 6.204], [0.891, 7.364, 0.691], [5.154, 5.001, 1.636], [9.315, 2.438, 5.142], [2.267, 9.681, 4.282], [4.423, 2.578, 1.745], [6.74, 2.656, 9.962], [9.129, 8.098, 6.562], [8.43, 4.905, 0.299], [4.476, 10.484, 2.937], [7.249, 3.335, 2.217], [3.12, 7.826, 2.361], [2.267, 0.336, 1.696], [0.044, 5.405, 2.118], [0.174, 10.084, 7.56], [3.03, 10.133, 7.293], [5.104, 0.154, 5.758], [7.916, 9.683, 3.228], [3.449, 6.06, 4.713], [2.54, 4.647, 2.61], [3.368, 1.151, 10.034], [2.827, 5.798, 0.391], [8.84, 7.644, 1.176], [1.798, 1.147, 5.89], [8.451, 1.124, 8.538], [5.903, 0.684, 8.29], [3.893, 2.335, 4.678], [8.314, 0.948, 0.773], [2.212, 3.806, 6.067], [5.247, 8.335, 7.619], [10.408, 2.129, 7.252], [9.63, 9.7, 9.853], [4.685, 8.401, 4.548], [6.86, 6.065, 7.292], [6.463, 1.148, 3.766], [1.254, 6.976, 3.735], [0.32, 5.384, 9.825], [5.599, 0.575, 0.182], [4.01, 2.287, 7.66], [6.13, 6.953, 10.216], [10.409, 10.007, 4.848], [1.914, 2.902, 0.974], [9.783, 2.931, 1.803], [7.465, 9.203, 8.366], [7.044, 3.175, 6.684], [0.392, 4.152, 4.255], [9.523, 4.536, 7.754], [7.241, 9.237, 0.379], [2.917, 6.012, 8.198], [2.986, 8.321, 9.44], [6.935, 8.847, 5.375], [0.577, 7.615, 8.493], [4.65, 4.581, 6.551]], "Si": [[6.389, 4.673, 2.648], [0.013, 4.063, 8.907], [2.096, 1.381, 0.435]], "Ti": [[8.98, 6.074, 6.902], [9.004, 9.597, 1.012], [10.362, 6.016, 4.298], [9.746, 6.097, 0.637], [6.026, 9.597, 3.848], [0.761, 3.531, 2.466], [1.917, 6.485, 1.993], [3.677, 4.369, 5.016], [6.76, 7.403, 8.586], [6.441, 10.024, 6.878], [3.644, 4.197, 1.052], [6.556, 4.72, 5.974], [3.438, 8.369, 7.678], [3.178, 4.192, 7.994], [8.794, 8.915, 4.799], [8.216, 3.073, 0.389], [4.822, 1.699, 3.217], [6.913, 7.403, 1.287], [1.118, 0.078, 3.244], [4.938, 1.953, 9.451], [3.065, 7.843, 4.357], [0.669, 2.687, 5.49], [1.842, 6.831, 9.599], [7.14, 0.236, 9.834], [10.256, 0.989, 8.771], [8.469, 2.018, 6.76], [3.672, 1.179, 6.309], [9.628, 8.56, 8.31], [1.344, 9.813, 6.101]]}}, "structure_relaxed_by_dft": {"cubic_cell_side_angstrom": 10.547, "positions_angstrom": {"Bi": [[8.51, 1.517, 3.164], [4.067, 9.474, 1.051]], "O": [[0.849, 0.874, 10.124], [0.972, 1.909, 3.604], [4.099, 3.744, 9.679], [10.315, 10.146, 2.176], [5.773, 8.444, 2.273], [7.894, 0.441, 6.141], [8.243, 5.301, 5.38], [8.638, 6.986, 8.836], [7.239, 6.054, 2.533], [5.79, 4.401, 4.191], [1.55, 3.587, 8.586], [0.08, 6.139, 6.033], [9.785, 2.89, 9.724], [9.202, 7.437, 3.981], [2.226, 8.096, 6.222], [0.885, 7.374, 0.679], [5.131, 4.998, 1.676], [9.32, 2.465, 5.147], [2.257, 9.672, 4.287], [4.413, 2.563, 1.723], [6.734, 2.66, 9.968], [9.123, 8.088, 6.56], [8.44, 4.907, 0.285], [4.464, 10.505, 2.944], [7.235, 3.341, 2.203], [3.108, 7.833, 2.37], [2.259, 0.332, 1.696], [0.047, 5.409, 2.095], [0.16, 10.091, 7.54], [3.025, 10.149, 7.286], [5.108, 0.181, 5.784], [7.929, 9.662, 3.208], [3.477, 6.051, 4.671], [2.512, 4.647, 2.594], [3.373, 1.14, 10.035], [2.824, 5.803, 0.389], [8.848, 7.652, 1.188], [1.793, 1.145, 5.871], [8.449, 1.125, 8.548], [5.923, 0.685, 8.309], [3.914, 2.356, 4.677], [8.309, 0.951, 0.777], [2.214, 3.791, 6.082], [5.265, 8.347, 7.629], [10.418, 2.127, 7.246], [9.616, 9.699, 9.849], [4.666, 8.444, 4.562], [6.87, 6.066, 7.312], [6.466, 1.116, 3.77], [1.256, 6.967, 3.739], [0.331, 5.376, 9.824], [5.6, 0.555, 0.197], [4.037, 2.292, 7.669], [6.136, 6.959, 10.238], [10.408, 10.016, 4.83], [1.899, 2.895, 0.964], [9.767, 2.949, 1.801], [7.48, 9.208, 8.362], [7.036, 3.174, 6.71], [0.402, 4.157, 4.254], [9.543, 4.529, 7.748], [7.25, 9.233, 0.386], [2.891, 5.979, 8.207], [3.004, 8.312, 9.435], [6.939, 8.875, 5.373], [0.582, 7.622, 8.492], [4.648, 4.592, 6.564]], "Si": [[6.391, 4.684, 2.662], [0.027, 4.052, 8.909], [2.092, 1.374, 0.424]], "Ti": [[8.999, 6.077, 6.913], [9.023, 9.586, 1.016], [10.363, 6.012, 4.304], [9.753, 6.115, 0.616], [6.011, 9.594, 3.843], [0.76, 3.546, 2.462], [1.907, 6.486, 1.981], [3.679, 4.361, 5.045], [6.775, 7.402, 8.606], [6.452, 10.021, 6.887], [3.636, 4.189, 1.052], [6.567, 4.729, 5.999], [3.45, 8.392, 7.679], [3.181, 4.168, 8.018], [8.802, 8.924, 4.791], [8.228, 3.082, 0.382], [4.841, 1.708, 3.212], [6.911, 7.425, 1.302], [1.116, 0.09, 3.255], [4.962, 1.949, 9.475], [3.057, 7.825, 4.359], [0.667, 2.677, 5.493], [1.846, 6.82, 9.589], [7.148, 0.231, 9.848], [10.25, 0.989, 8.767], [8.467, 2.026, 6.76], [3.676, 1.201, 6.306], [9.64, 8.575, 8.299], [1.358, 9.809, 6.098]]}}, "run_times": ["melt and quench on the learned potential PET-MAD-S 1.6 (with VASP's single points, to correct its pressure), 6 runs (98 to 103 atoms): 4,069 to 7,857 s each on 4 vCPUs (AMD EPYC, Intel Xeon).", "r²SCAN+rVV10 relaxation in VASP, 6 runs (98 to 103 atoms): 692 to 10,672 s each on 16 vCPUs (AMD EPYC, Intel Xeon).", "r²SCAN response to a field in VASP, 4 runs (98 to 103 atoms): 979 to 1,977 s each on 16 vCPUs (AMD EPYC, Intel Xeon).", "r²SCAN+rVV10 force constants in VASP, 4 runs (98 to 103 atoms): 722 to 2,069 s each on 16 vCPUs (AMD EPYC, Intel Xeon).", "r²SCAN+rVV10 elastic constants in VASP, with no result, 2 runs: 2,511 to 2,855 s each on 16 vCPUs (AMD EPYC, Intel Xeon).", "HSE06 levels in VASP, 4 runs (98 to 103 atoms): 300 to 386 s each on 16 vCPUs (AMD EPYC, Intel Xeon).", "r²SCAN optical spectrum in VASP, 4 runs (98 to 103 atoms): 682 to 1,045 s each on 16 vCPUs (AMD EPYC, Intel Xeon).", "r²SCAN response to a field in VASP (again, by damped steps, as the Born charges had missed their sum rule) (103 atoms): 4,077 s on 16 vCPUs (AMD EPYC).", "r²SCAN+rVV10 elastic constants in VASP, 4 runs (98 to 103 atoms): 2,301 to 5,326 s each on 16 vCPUs (AMD EPYC)."]}